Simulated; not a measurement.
{"material": "amorphous Si₃N₄", "defect": "Mg in place of Si", "method": "These results are calculated by density functional theory, in the hybrid HSE06 unless a key names another functional. The film is modelled by 6 periodic cells, with no surface, which were chosen from 32 for a low energy, a wide gap and few dangling bonds. First learned NEP potentials quenched them from the melt at about 20 K/ps and a chosen density, with springs against gas molecules, and the learned PET-MAD-S 1.6 annealed those. r²SCAN then aged each by keeping whichever of over 100 local disturbances lowered it, and r²SCAN+rVV10 relaxed it to zero stress. Plain r²SCAN then relaxed its atoms once more. Each site is a random Si atom of a cell. The film only relaxes about the defect, and isn't melted or annealed with it, so an impurity that was there during growth may be bonded otherwise. Our plane-wave PAW DFT code relaxed each charge at fixed volume and spin, first in r²SCAN (500 eV) from distorted starts and from the neighbouring charges' structures, and then in HSE06 (450 eV) from the best of those, at Γ. Spin–orbit coupling and zero-point motion are left out. Charged cells have Kumagai and Oba's correction, and vertical levels that of Gake et al., both in our own code, with the film's dielectric constants from perturbation theory in r²SCAN, at Γ in one to three of its cells.", "known_error": "In our tests, mostly on vacancies, H and main-group guests in oxides and nitrides, a site's thermodynamic level in HSE06 moved by 0.05 eV in VASP at the same structures (root mean square), by 0.2 in a cell four times as large, and by 0.2 with 60% more starts, which moved a mean of six sites by 0.1. Most hardly moved, and a few by 1 eV or more. Those starts moved HSE06's vertical levels by 0.4 eV, and formation energies in both HSE06 and r²SCAN by 0.2, apart from two sites in Si₃N₄. Where we compared them, HSE06's gaps of such cells lay from about 1.5 eV under measured ones (SiO₂ and AlN) to about 1 over (Nb₂O₅), so whether a level near an edge is in a real film's gap isn't settled.", "check_against_measurements": "We found no measured level of an identified defect in an amorphous nitride. In HSE06, eleven vertical levels in amorphous oxides were 0.9 eV from measured absorption, photoemission and detrapping energies (root mean square), which misses our bar of 0.6, though an absorption also has the attraction that these leave out. The error in a change was 1.2 eV, against 2.1 for predicting none. HSE06's thermodynamic levels in two silicate glasses failed against redox potentials in melts: under 80% of pairs were in order, and changes were worse than predicting none. A melt compensates each charge and these cells don't, and the errors follow the defect's charge, by about 1 eV for each unit.", "definitions": "A level is the Fermi level at which two relaxed charges are equal in energy, whatever barrier lies between them. A vertical level keeps the atoms of its first charge, and has no attraction between electron and hole. Each method's edges are its own highest filled and lowest empty levels of the same cell with nothing added. They can be tail states, and they and the film's own traps can lie on the miscoordinated atoms that a fast quench leaves. U is the level at which a charge gains an electron less that at which it loses one. It is given only at sites where every carrier is on or beside the defect, and the spin on the Mg changes in both steps with no bond between anions made or broken, so its mean needn't be the difference of the mean levels. A carrier counts as spread if under about half of it lies in a sphere of 15 atoms' volume. So small a cell can't hold a shallow, hydrogen-like state. A state with no unpaired electron is spin-restricted. Each method has its own state of each charge, which is the lowest that it found, except that one with a spread carrier has to be 0.7 eV lower to count, and one with a carrier trapped elsewhere 0.5 eV. Charges that weren't tried can be lower, as the film itself can trap further carriers. A bond is any contact within 0.45 Å of the covalent radii's sum that no third atom bridges at over 80°. Formation energies have the Fermi level at the method's own valence edge, and exchange atoms with hcp Mg and Si. They leave out what the glass itself gained, where undoing the defect shows a gain. If the Mg held all the change, its formal valence would be the charge plus 4. An atom's spin or share is that in its Voronoi cell.", "charges_tried": ["0", "−1", "−2"], "site": "5 of 6", "place_angstrom": [7.62, 5.35, 2.2], "bonds_of_the_Si_that_was_there_in_r2scan": "N at 1.71, N at 1.76, N at 1.76, N at 1.76 Å", "the_host_cells_atoms_by_number_of_bonds_in_r2scan": {"N": {"3": 62, "4": 2}, "Si": {"4": 46, "5": 2}}, "structure_before_relaxing_made_from_the_r2scan_host": {"lattice_angstrom": [[10.525, -0.231, 0.111], [-0.231, 10.888, -0.115], [0.111, -0.115, 10.634]], "positions_angstrom": {"N1": [6.14, 2.13, 5.63], "N2": [4.15, 8.65, 9.41], "N3": [0.0, 9.87, 6.11], "N4": [9.1, 1.1, 1.69], "N5": [2.66, 4.14, 2.03], "N6": [0.7, 3.73, 5.88], "N7": [0.6, 5.98, 2.21], "N8": [2.1, 9.37, 7.78], "N9": [10.3, 8.04, 4.06], "N10": [5.44, 8.87, 4.57], "N11": [0.12, 5.37, 7.87], "N12": [2.52, 6.54, 8.42], "N13": [10.25, 6.74, 10.46], "N14": [2.95, 8.1, 3.12], "N15": [2.86, 10.4, 5.28], "N16": [4.92, 2.4, 8.09], "N17": [0.61, 7.28, 6.35], "N18": [9.26, -0.08, 9.71], "N19": [9.66, 2.34, 9.97], "N20": [4.09, 3.38, 10.2], "N21": [3.01, 10.22, 1.38], "N22": [3.93, 6.18, 0.25], "N23": [1.98, 7.76, 0.43], "N24": [7.97, 9.68, 3.12], "N25": [8.22, 8.2, 5.68], "N26": [0.35, 0.19, 3.72], "N27": [6.12, 10.61, 1.55], "N28": [1.26, 1.12, 6.49], "N29": [5.15, 4.62, 6.05], "N30": [10.47, 2.83, 3.38], "N31": [7.03, 5.16, 3.85], "N32": [1.1, 1.26, 0.99], "N33": [8.49, 5.02, 9.68], "N34": [3.44, 2.35, 5.84], "N35": [2.41, 1.85, 3.49], "N36": [1.78, 5.57, 4.56], "N37": [8.13, 8.81, 0.47], "N38": [6.83, 9.54, 8.66], "N39": [6.42, 5.4, 0.99], "N40": [5.69, 7.95, 1.97], "N41": [5.95, 7.3, 7.39], "N42": [8.55, 3.98, 1.61], "N43": [3.24, 7.78, 5.89], "N44": [8.38, 3.35, 5.62], "N45": [6.32, 7.19, 10.03], "N46": [8.67, 6.76, 2.26], "N47": [4.72, 10.14, 7.23], "N48": [7.15, 2.58, 10.06], "N49": [4.84, 0.74, 3.73], "N50": [4.03, 1.66, 1.36], "N51": [7.44, 1.88, 3.26], "N52": [3.21, 0.65, 9.47], "N53": [7.64, 5.71, 6.67], "N54": [7.04, 10.66, 5.75], "N55": [5.97, 4.81, 8.76], "N56": [2.23, 3.36, 8.13], "N57": [9.67, 5.49, 4.77], "N58": [7.55, 1.21, 7.78], "N59": [4.93, 3.42, 3.47], "N60": [4.44, 6.27, 3.86], "N61": [1.66, 4.91, 10.36], "N62": [8.75, 7.65, 8.43], "N63": [0.15, 9.09, 1.59], "N64": [9.34, 1.27, 5.51], "Si65": [6.0, 5.54, 7.22], "Si66": [1.6, 10.38, 6.49], "Si67": [8.34, 9.19, 9.41], "Si68": [9.95, 9.41, 3.14], "Si69": [3.11, 4.68, 0.42], "Si70": [2.07, 8.8, 1.75], "Si71": [3.39, 1.04, 4.69], "Si72": [2.76, 0.76, 0.57], "Si73": [5.68, 3.25, 9.38], "Si74": [6.94, 5.61, 9.91], "Si75": [6.44, 10.62, 7.35], "Si76": [1.4, 4.75, 3.05], "Si77": [4.68, 0.23, 2.08], "Si78": [8.56, 3.54, 10.53], "Si79": [7.73, 0.42, 2.46], "Si80": [8.31, 1.43, 9.26], "Si81": [0.03, 0.45, 5.46], "Si82": [3.52, 10.02, 8.53], "Si83": [10.05, 1.04, 0.24], "Si84": [0.92, 6.4, 0.55], "Si85": [4.72, 7.88, 3.34], "Si86": [3.43, 2.38, 8.95], "Si87": [5.4, 6.75, 0.8], "Si88": [5.9, 2.08, 3.99], "Si89": [7.67, 7.37, 7.05], "Si90": [4.92, 2.91, 6.47], "Si91": [7.75, 1.63, 6.09], "Si92": [7.14, 9.31, 4.81], "Si93": [3.21, 7.25, 9.87], "Si94": [9.61, 6.15, 8.97], "Si95": [9.91, 2.84, 5.18], "Si96": [3.59, 2.8, 2.58], "Si97": [9.41, 7.81, 1.01], "Si98": [4.15, 9.3, 5.74], "Si99": [8.1, 4.95, 5.23], "Si100": [0.47, 5.53, 5.91], "Si101": [5.34, 4.91, 4.3], "Si102": [8.87, 2.61, 2.54], "Si103": [2.08, 7.7, 7.17], "Si104": [0.91, 1.52, 2.78], "Si105": [9.96, 6.51, 3.39], "Si106": [2.89, 6.87, 4.43], "Si107": [6.92, 9.07, 1.65], "Si108": [1.61, 4.97, 8.63], "Si109": [10.02, 8.13, 5.72], "Si110": [5.72, 8.21, 8.82], "Si111": [1.89, 2.71, 6.55], "Mg112": [7.62, 5.35, 2.2]}}, "gap_in_hse06_ev": 4.1, "gap_in_r2scan_ev": 3.12, "levels": [{"charges": "0/−1", "above_valence_edge_in_hse06_ev": 0.57, "below_conduction_edge_in_hse06_ev": 3.53, "above_valence_edge_in_r2scan_ev": 0.11, "notes_on_hse06": ["Here a carrier lies mainly on the film's atoms beyond the defect's first neighbours at charge 0 and −1, in a trap that the film has anyway or that the defect made."]}, {"charges": "−1/−2", "above_valence_edge_in_hse06_ev": 0.86, "below_conduction_edge_in_hse06_ev": 3.24, "above_valence_edge_in_r2scan_ev": 0.38, "notes_on_hse06": ["Here a carrier lies mainly on the film's atoms beyond the defect's first neighbours at charge −1, in a trap that the film has anyway or that the defect made."]}], "states_in_hse06": [{"charge": "0", "unpaired_electrons": 2, "carriers": "some trapped elsewhere in the film", "lowest_of_the_charges_tried_at_fermi_levels": "below 0.57 eV", "formation_energy_in_r2scan_ev": 3.82, "bonds_of_the_added_Mg": "N at 1.97, N at 1.97, N at 2.00, N at 2.05 Å", "atoms_with_most_spin": [{"atom": "N11", "spin": 0.69, "from_the_added_atom_angstrom": 5.7, "bonds": "Si at 1.77, Si at 1.79 Å"}, {"atom": "N23", "spin": 0.53, "from_the_added_atom_angstrom": 5.7, "bonds": "Si at 1.72, Si at 1.76, Si at 1.78 Å"}, {"atom": "N22", "spin": 0.31, "from_the_added_atom_angstrom": 4.3, "bonds": "Si at 1.72, Si at 1.75, Si at 1.77 Å"}, {"atom": "N17", "spin": 0.22, "from_the_added_atom_angstrom": 5.8, "bonds": "Si at 1.76, Si at 1.79, Si at 1.81 Å"}], "other_minima": [{"uncorrected_energy_over_this_in_hse06_ev": 0.17, "unpaired_electrons": 2}, {"uncorrected_energy_over_this_in_hse06_ev": 1.04, "unpaired_electrons": 0, "carriers": "some spread over the cell"}], "unpaired_electrons_tried_in_either_method": [0, 2], "starts": {"HSE06": 4, "r²SCAN": 18}, "largest_force_ev_per_angstrom": 0.01, "relaxed_positions_of_atoms_that_moved_over_0.15_angstrom": {"N22": [3.81, 6.27, 0.31], "N31": [6.93, 5.18, 4.11], "N39": [6.19, 5.22, 0.81], "N42": [8.73, 3.92, 1.54], "N46": [8.72, 7.03, 2.27], "Si100": [0.49, 5.51, 5.69]}}, {"charge": "−1", "unpaired_electrons": 1, "carriers": "some trapped elsewhere in the film", "lowest_of_the_charges_tried_at_fermi_levels": "above 0.57 eV and below 0.86 eV", "formation_energy_in_r2scan_ev": 3.92, "correction_included_in_hse06_ev": 0.41, "bonds_of_the_added_Mg": "N at 1.97, N at 1.98, N at 2.00, N at 2.03 Å", "atoms_with_most_spin": [{"atom": "N23", "spin": 0.55, "from_the_added_atom_angstrom": 5.7, "bonds": "Si at 1.73, Si at 1.76, Si at 1.79 Å"}, {"atom": "N22", "spin": 0.3, "from_the_added_atom_angstrom": 4.3, "bonds": "Si at 1.72, Si at 1.75, Si at 1.77 Å"}], "other_minima": [{"uncorrected_energy_over_this_in_hse06_ev": 0.19, "unpaired_electrons": 1}], "unpaired_electrons_tried_in_either_method": [1], "starts": {"HSE06": 3, "r²SCAN": 8}, "largest_force_ev_per_angstrom": 0.011, "relaxed_positions_of_atoms_that_moved_over_0.15_angstrom": {"N22": [3.8, 6.26, 0.31], "N31": [6.93, 5.18, 4.11], "N39": [6.19, 5.22, 0.81], "N42": [8.73, 3.91, 1.53], "N46": [8.73, 7.0, 2.27]}}, {"charge": "−2", "unpaired_electrons": 0, "lowest_of_the_charges_tried_at_fermi_levels": "above 0.86 eV", "formation_energy_in_r2scan_ev": 4.31, "correction_included_in_hse06_ev": 0.84, "bonds_of_the_added_Mg": "N at 1.95, N at 1.98, N at 2.01, N at 2.02 Å", "unpaired_electrons_tried_in_either_method": [0], "starts": {"HSE06": 2, "r²SCAN": 6}, "largest_force_ev_per_angstrom": 0.005, "relaxed_positions_of_atoms_that_moved_over_0.15_angstrom": {"N31": [6.93, 5.17, 4.1], "N39": [6.26, 5.2, 0.8], "N42": [8.75, 3.89, 1.52], "N46": [8.72, 7.01, 2.3]}}]}